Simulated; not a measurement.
{"formula": "LaCoIn2Te", "space_group": "P4/mmm", "property": "Bader charges", "method": {"name": "r²SCAN+rVV10, with Bader's analysis of the density", "program": "our DFT code", "known_error": "In our tests on over 100 crystals, our DFT code's and VASP's mean charges of an element differed by 0.01 e in the median, and by about 0.3 e at most, in perchlorates, where our DFT code's match a calculation with all the electrons."}, "notes": ["A Bader charge is not an oxidation state: in a salt it's usually smaller, and in an alloy it also counts how the atoms share the space.", "Our own script averages the atoms' charges, and gives any maximum of the density on a bond between two like atoms of a non-metal or metalloid to those atoms.", "Electrons between the atoms, as in an electride, count as an atom's unless the density has a maximum there.", "The values leave out spin–orbit coupling.", "The remaining notes are on the crystal's structure and ground state.", "r²SCAN puts the magnetic metals Cr, Fe and Co too low in energy beside many of their compounds, so this crystal's energy above the hull may be too high."], "values": {"mean_charges_e": {"La": 1.36, "Co": -0.81, "In": 0.26, "Te": -1.08}, "mean_basin_volumes_Å3": {"La": 22.9, "Co": 16.0, "In": 23.6, "Te": 39.7}}, "structure": {"cell": {"a": 4.969, "c": 5.098}, "sites": [["La", "1a", 0, 0, 0], ["Co", "1b", 0, 0, 0.5], ["In", "2e", 0, 0.5, 0.5], ["Te", "1c", 0.5, 0.5, 0]], "relaxed_in": "r²SCAN+rVV10", "starting_structure": "a calculated one from the Alexandria database"}, "ground_state": {"method": "r²SCAN+rVV10", "program": "our DFT code", "energy_above_hull_meV_per_atom": 148, "magnetic_order": "none"}, "run_times": {"this_property": ["Our DFT code, r²SCAN+rVV10 single point with Bader charges (5 atoms, 686 k-points): 19 s on 4 vCPUs (AMD EPYC)."]}}